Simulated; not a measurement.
{"formula": "Y3Cu2CmO8", "space_group": "P4mm", "property": "relaxed structure and formation energy", "method": {"name": "r²SCAN+U (U = 3 eV on Cu)", "program": "dft", "known_error": "On oxides, oxysalts and halides of mono- and divalent Cu in our tests, each left out of the fit of its elements' energies, it missed measured formation enthalpies by 0.02 eV per atom on average."}, "notes": ["DFT took every step of the relaxation. No distortion of lower symmetry was looked for, except any that an order of spins or orbitals brings, so the crystal may be unstable against one.", "The values with spin–orbit coupling rest on a further run, with no atom moved and the spins started along c. All the others leave it out. With Pa to Cm we haven't tested the coupling's effect on the formation energy against measurement, and it can differ much between functionals and between programs.", "The hull is built from a list of measured and predicted phases of these elements, in the same method. Most of those were relaxed by a learned potential and then loosely by DFT, which in a few left the potential's cell as it was.", "The energies of the metals with a U, and of O₂, F₂ and Cl₂, each have a shift that is fitted to measured formation enthalpies.", "The density takes Cm's mass number as 247.", "A label such as Y1 counts that element's sites, in the structure's order.", "Our list of phases has no other structure of this formula, so none was compared.", "Nearly all the compounds of Cm from which the hull is built are copies of like elements' compounds, so a missing competing phase is likelier than usual.", "Curium has no stable isotope, so this crystal is radioactive.", "Its gap is called direct or indirect in the zone of the magnetic cell, which is twice as large as the crystal's primitive cell and folds its bands.", "In our tests on ten oxides and oxychlorides of divalent Cu, the gap in r²SCAN with a U missed measured ones by 0.4 eV on average, and was from 1.0 too narrow to 0.4 too wide.", "With spin–orbit coupling a gap in r²SCAN+U is usually too narrow, so it needn't be nearer the real one than the gap without.", "r²SCAN+U can choose the wrong magnetic order, or give one to a crystal that really has none."], "caution": "Some of these results are doubtful; see the notes after them.", "structure": {"cell": {"a": 3.87, "c": 11.754}, "sites": [["Y", "1a", 0, 0, 0], ["Y", "1a", 0, 0, 0.298], ["Y", "1b", 0.5, 0.5, 0.4926], ["Cu", "1a", 0, 0, 0.6401], ["Cu", "1b", 0.5, 0.5, 0.148], ["Cm", "1b", 0.5, 0.5, 0.7964], ["O", "2c", 0.5, 0, 0.1475], ["O", "2c", 0.5, 0, 0.3945], ["O", "2c", 0.5, 0, 0.6395], ["O", "2c", 0.5, 0, 0.902]], "relaxed_in": "r²SCAN+U (U = 3 eV on Cu)", "before_relaxation": {"source": "a guess, made by putting other elements into another crystal's structure, with its cell estimated from like compounds, by learned potentials and a fit to DFT's volumes", "space_group": "P4mm", "cell": {"a": 3.858, "c": 11.882}, "sites": [["Y", "1a", 0, 0, 0], ["Y", "1a", 0, 0, 0.3008], ["Y", "1b", 0.5, 0.5, 0.4922], ["Cu", "1a", 0, 0, 0.6415], ["Cu", "1b", 0.5, 0.5, 0.1502], ["Cm", "1b", 0.5, 0.5, 0.7987], ["O", "2c", 0.5, 0, 0.1505], ["O", "2c", 0.5, 0, 0.3967], ["O", "2c", 0.5, 0, 0.6421], ["O", "2c", 0.5, 0, 0.9053]]}}, "values": {"formation_energy_eV_per_atom": -2.966, "energy_above_hull_meV_per_atom": 30, "band_gap_eV": 0.17, "gap_is_direct": false, "least_direct_gap_eV": 0.51, "density_g_per_cm3": 7.25, "volume_Å3_per_atom": 12.57, "magnetic_order": "antiferromagnetic", "kind_of_order_is_decided_in_this_method": true, "net_moment_μB_per_formula_unit": 0.0, "formation_energy_with_spin_orbit_eV_per_atom": -2.962, "band_gap_with_spin_orbit_eV": 0.0, "dimensions_of_bonding": 3, "is_polar": true, "nearest_neighbours_Å": {"Cu–O": 1.93, "Y–O": 2.24, "Cm–O": 2.3}, "neighbours": {"Y1, Y2 and Y3": "8 O (4 at 2.24 to 2.25 and 4 at 2.59 to 2.62 Å) [YO₈ cube]", "Cu1 and Cu2": "4 O at 1.93 Å [CuO₄ square]", "Cm": "8 O (4 at 2.30 and 4 at 2.67 Å) [CmO₈ cube]", "O1": "2 Cu at 1.93 Å (180° apart) and 4 Y (2 at 2.60 and 2 at 2.62 Å)", "O2": "4 Y (2 at 2.24 and 2 at 2.25 Å)", "O3": "2 Cu at 1.93 Å (180° apart), 2 Y at 2.59 Å and 2 Cm at 2.67 Å", "O4": "2 Y at 2.25 Å and 2 Cm at 2.30 Å"}, "shortest_distances_of_other_pairs_Å": {"Y–Cu": 3.24, "Cu–Cm": 3.3, "Y–Y": 3.5, "Y–Cm": 3.57, "Cu–Cu": 3.87, "Cm–Cm": 3.87}, "lowest_mixture_of_other_formulas": [{"formula": "Y2O3", "space_group": "Ia-3", "share_of_atoms": 0.536, "formation_energy_eV_per_atom": -3.96, "structure_is_from": "the Materials Project"}, {"formula": "CuCm2O4", "space_group": "Cmce", "share_of_atoms": 0.25, "formation_energy_eV_per_atom": -2.802, "structure_is_by_analogy": true}, {"formula": "CuO", "space_group": "C2/c", "share_of_atoms": 0.214, "formation_energy_eV_per_atom": -0.813, "structure_is_from": "the Materials Project"}], "energy_above_that_mixture_meV_per_atom": 30}, "notes_on_the_results": {"notes": ["Through its 8 O, Y1 shares a face with 1 Y, edges with 4 Y, 4 Cu and 4 Cm, and corners with 4 Y. Through its 8 O, Y2 shares a face with 1 Y, edges with 8 Y and 4 Cu, and corners with 4 Y. Through its 8 O, Y3 shares a face with 1 Cm, edges with 8 Y and 4 Cu, and corners with 4 Cm. Through its 4 O, Cu1 shares edges with 4 Y and 4 Cm, and corners with 4 Cu (Cu–O–Cu 180°). Through its 4 O, Cu2 shares edges with 8 Y, and corners with 4 Cu (Cu–O–Cu 180°). Through its 8 O, Cm shares a face with 1 Y, edges with 4 Y, 4 Cu and 4 Cm, and corners with 4 Y.", "The formation energy is relative to hcp Y (ferromagnetic in r²SCAN, unlike the real metal; the moments lower that metal by about 40 meV per Y atom), Cu's fitted energy, antiferromagnetic distorted double hcp Cm and O₂'s fitted energy.", "The relaxed crystal is itself among the listed phases, one built by analogy with a form of La₃NdCu₂O₈.", "Occupations of the d shells' natural orbitals, out of 1 for each spin, with U = 3 eV on Cu: Cu1, majority 1.00 × 3, 0.97 × 2 and minority 1.00 × 3, 0.97, 0.45; Cu2, majority 1.00 × 3, 0.98, 0.97 and minority 1.00 × 3, 0.97, 0.45.", "The electrons with a U may settle in several states, and this is the lowest that a search found in this cell.", "With spin–orbit coupling it has no gap, as the valence and conduction bands overlap by at least 0.03 eV."]}, "run_times": {"relaxation_and_ground_state": ["r²SCAN+U single point, 14 runs (spin-polarised): from 60 s (28 atoms, 18 k-points, light settings) to 7.2 min (28 atoms, 64 k-points, light settings) on 4 vCPUs (Intel Xeon), summing to 34 min.", "r²SCAN+U single point, 7 runs (spin-polarised): from 45 s (28 atoms, 64 k-points, light settings) to 93 s (28 atoms, 100 k-points) on 16 vCPUs (Intel Xeon), summing to 7.6 min.", "r²SCAN+U search for the lowest filling of the orbitals, 3 runs (spin-polarised, light settings): from 63 s (28 atoms, 8 k-points) to 1.8 min (14 atoms, 16 k-points) on 4 vCPUs (Intel Xeon), summing to 4.4 min.", "r²SCAN+U relaxation, 3 runs (spin-polarised): from 1.8 min (14 atoms, 200 k-points, 7 steps) to 4.5 min (28 atoms, 100 k-points, 7 steps) on 16 vCPUs (Intel Xeon), summing to 9.1 min.", "r²SCAN+U single point with band energies, 3 runs (28 atoms, spin-polarised): from 68 s (48 k-points, bands at 12 k-points) to 2.8 min (100 k-points, bands at 95 k-points) on 16 vCPUs (Intel Xeon), summing to 6.0 min.", "r²SCAN+U+SOC single point with band energies (28 atoms, 48 k-points, bands at 12 k-points): 8.7 min on 16 vCPUs (Intel Xeon).", "Together these used 11 vCPU-hours."]}}